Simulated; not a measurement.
{"material": "amorphous SiO₂/largely crystalline HfO₂ with an oxide layer of 50% Ce and 50% Li", "family": "dipole layers between amorphous silica and largely crystalline hafnia", "design": {"dopant": "Li", "codopant": "Ce", "share": 50}, "added_cations_1e14_per_cm2": {"Ce": 3.63, "Li": 3.63}, "method": "Learned potentials made this structure. NEP89 quenched the two films, and PET-MAD relaxed them, and then, with every mass set to 25 u, melted the middle of the stack at 5000 K, held it at 3200 K for 4.5 ps, cooled it to 1400 K in 9 ps and then to 100 K, and relaxed it. r²SCAN at 500 eV (PAW, Γ point, dipole correction) then relaxed it for up to 12 steps, towards 0.12 eV/Å. Atoms tagged 0 stayed where the potentials put them, and those tagged 2 moved as one body. The undoped stacks' and crystalline oxides' values were calculated beforehand in the DFT code, with the same PAW files. A threshold shift is the vacuum step of a blank, which is the same stack with a layer of HfO₂, less this stack's.", "check_against_measurements": "This method missed its check: for six elements, differences between mean shifts were 0.32 V off, where 0.25 was allowed and predicting no change gives 0.44. That supports a large change's direction, and not its size. The other quantities are unchecked. No measured shift was compared for Ce. No measured shift was compared for Li.", "limits": "There is no silicon channel, gate metal or fixed charge, and the layer was put at the interface by hand. The potentials have no explicit long-range electrostatics. PET-MAD's energies favour large dipoles more than r²SCAN's do, so it probably exaggerates differences between layers. The slab's free faces can set its gap. The melt's height is fixed by an assumed volume for each oxide, which the added thickness mostly repeats.", "note": "This is one small glass. Its step scatters from glass to glass by 0.6 to 1.2 V, depending on the layer, so only the mean of many is a prediction. A state's shares are as the DFT code divides it among the atoms, and another division would give other shares.", "zero_of_the_shifts": "The blank only adds HfO₂ to HfO₂, which should shift nothing, yet its vacuum step lies 0.26 ± 0.05 V from that of the stack with no layer, for an unknown cause. So the zero of these shifts is unsure by about that much, and those from the blank were mostly more negative than the measured ones.", "threshold_shift_of_all_cells_V": {"mean": -0.729, "standard_error": 0.064, "cells": 121, "mean_from_the_stack_with_no_layer": -0.467}, "r2SCAN": {"vacuum_step_hafnia_less_silica_eV": -1.486, "slab_gap_eV": 0.542, "highest_filled_state_shares": {"O": 0.94, "Si": 0.04, "Hf": 0.0, "Li": 0.01, "Ce": 0.0}, "lowest_empty_state_shares": {"O": 0.03, "Si": 0.0, "Hf": 0.0, "Li": 0.0, "Ce": 0.96}, "threshold_shift_V": -0.368, "largest_force_left_eV_per_angstrom": 0.11, "dopants": {"Ce": {"effective_coordination_number": 5.14, "oxygen_bond_angstrom": 2.226, "share_of_its_oxygens_on_Si": 0.2, "share_of_its_oxygens_on_Hf": 0.85}, "Li": {"effective_coordination_number": 2.93, "oxygen_bond_angstrom": 1.889, "share_of_its_oxygens_on_Si": 0.64, "share_of_its_oxygens_on_Hf": 0.45}}, "Si_O_Si_bridges": 42, "oxygens_on_one_Si": 12, "O_O_bonds": 0}, "structure_from_the_learned_potentials": {"cell_angstrom": [10.5, 10.5, 28.0], "elements": "O O O O O O O O O O Si O O Si O Si O Si Si Si O O Si O Si Si O O O O O O O O O Si Si Si Si O O O O Si Si Si Si O O O O O O Si O Si Si Si O Si Si O O O Si O O O O O O O Hf O O Hf O O O Hf Hf O Hf O Hf Hf Hf Hf O Hf O O Hf O O O Hf Hf Hf O O O O O O O O O O O O Hf Hf O Hf Hf O O O Hf O O Hf O O O O O Hf O O O O O O Hf O O Hf O O O O Hf O Li Li Ce Ce Ce O O O Li O O O O O Ce O Li", "tags": "000000101001100110010111001110000001011111110011010100101011101010111111111211222211112211212122112222211112221211221211111121212122122122112222111111111111111111", "positions_angstrom": [[5.554, 1.892, 6.037], [6.562, 4.452, 5.529], [10.26, 9.547, 7.474], [0.335, 1.472, 8.593], [4.855, 10.169, 7.402], [3.696, 0.195, 5.061], [10.224, 4.376, 12.186], [0.95, 10.071, 5.148], [1.059, 9.694, 19.041], [6.982, 8.707, 7.502], [5.445, 3.518, 6.331], [4.481, 7.232, 15.412], [5.977, 9.465, 9.748], [2.313, 3.588, 5.965], [0.058, 5.784, 7.74], [3.518, 7.36, 9.493], [6.469, 6.612, 17.086], [0.138, 5.9, 6.126], [1.889, 1.726, 8.197], [4.917, 6.876, 13.907], [4.656, 7.613, 8.307], [1.984, 7.189, 8.94], [2.096, 8.108, 13.17], [6.725, 5.408, 10.095], [2.177, 0.62, 5.521], [10.296, 10.442, 8.803], [9.636, 2.515, 13.897], [0.511, 1.582, 11.8], [7.984, 3.374, 8.968], [8.821, 9.131, 5.444], [3.919, 3.954, 5.873], [5.776, 3.847, 7.921], [0.394, 7.495, 5.776], [2.238, 0.575, 7.129], [6.264, 9.827, 5.261], [5.326, 8.768, 11.079], [7.304, 8.705, 5.889], [4.532, 2.034, 10.031], [0.864, 5.989, 9.15], [8.931, 6.742, 12.645], [8.689, 0.622, 9.234], [2.242, 3.926, 15.576], [3.75, 8.592, 10.519], [3.022, 4.583, 10.622], [7.601, 5.665, 5.971], [6.919, 4.729, 8.725], [7.868, 1.985, 9.807], [5.434, 9.736, 12.377], [7.612, 5.646, 7.594], [3.767, 6.021, 10.381], [9.173, 5.46, 5.525], [8.558, 2.344, 11.316], [2.057, 3.175, 7.512], [10.387, 9.056, 5.932], [0.374, 9.868, 10.215], [5.102, 0.3, 5.917], [8.139, 6.89, 14.139], [5.566, 8.991, 8.267], [1.69, 4.677, 9.673], [0.537, 10.423, 11.779], [9.842, 2.716, 12.27], [7.103, 7.134, 5.434], [4.879, 5.343, 13.445], [1.957, 2.213, 5.099], [10.303, 6.02, 12.021], [1.336, 4.87, 5.615], [6.015, 7.42, 11.458], [8.47, 5.47, 14.817], [4.272, 3.624, 10.243], [10.339, 6.349, 10.402], [3.288, 1.619, 9.033], [6.165, 1.751, 9.917], [3.934, 0.413, 12.971], [1.862, 8.618, 14.691], [5.054, 1.981, 13.526], [1.224, 7.148, 21.407], [4.446, 7.078, 19.199], [0.127, 4.631, 16.587], [8.224, 5.783, 22.882], [9.974, 4.483, 22.511], [4.727, 1.899, 21.41], [4.727, 5.78, 22.879], [1.402, 3.027, 17.194], [4.566, 10.356, 15.054], [2.842, 0.396, 18.842], [6.608, 0.412, 18.75], [6.472, 9.732, 22.509], [6.477, 4.487, 22.51], [1.068, 6.884, 12.712], [8.005, 7.917, 17.434], [6.473, 8.259, 21.117], [6.549, 7.316, 13.931], [1.223, 1.897, 21.411], [1.213, 6.927, 19.31], [1.223, 8.588, 22.932], [8.222, 0.53, 22.886], [5.97, 1.516, 15.302], [10.012, 0.626, 18.594], [9.972, 9.734, 22.51], [2.975, 3.009, 21.125], [9.974, 3.009, 21.123], [8.221, 8.589, 22.929], [4.728, 3.34, 22.936], [0.63, 9.954, 16.505], [6.181, 9.116, 17.835], [4.376, 4.319, 18.329], [8.293, 1.51, 19.302], [4.721, 0.53, 22.882], [9.974, 8.259, 21.12], [2.974, 8.26, 21.12], [4.699, 1.056, 19.287], [8.224, 7.147, 21.404], [3.0, 5.607, 18.887], [8.613, 9.875, 17.806], [4.723, 7.148, 21.405], [2.975, 4.483, 22.512], [1.265, 1.736, 19.174], [1.225, 5.779, 22.88], [8.589, 8.123, 15.146], [9.108, 3.735, 15.549], [7.472, 0.228, 14.77], [1.44, 4.299, 18.732], [1.236, 8.21, 17.692], [4.832, 3.273, 15.754], [8.225, 3.34, 22.936], [10.02, 7.289, 17.239], [9.972, 5.731, 20.924], [3.895, 1.281, 11.3], [8.224, 1.897, 21.411], [2.681, 1.389, 17.045], [1.224, 3.337, 22.939], [2.967, 0.482, 20.925], [6.264, 1.633, 17.304], [2.974, 5.732, 20.925], [9.97, 0.481, 20.926], [4.747, 7.736, 17.318], [4.724, 8.588, 22.933], [6.471, 0.482, 20.925], [2.594, 10.356, 15.656], [3.214, 9.316, 17.497], [1.221, 0.529, 22.884], [6.476, 5.732, 20.922], [6.477, 3.01, 21.122], [2.973, 9.735, 22.51], [10.141, 1.994, 16.922], [1.602, 5.682, 15.886], [7.616, 6.8, 10.853], [6.148, 4.149, 17.227], [9.877, 5.442, 18.627], [9.488, 10.361, 14.944], [8.282, 4.302, 17.58], [2.386, 1.125, 14.161], [8.341, 7.061, 19.196], [6.472, 9.308, 13.914], [2.588, 4.27, 12.131], [7.312, 3.027, 15.428], [3.667, 7.653, 13.063], [1.935, 9.57, 12.289], [9.938, 9.956, 12.872], [3.564, 3.622, 13.971], [2.648, 6.736, 17.206], [5.46, 5.672, 11.345]]}, "structure_after_r2SCAN": {"cell_angstrom": [10.5, 10.5, 28.0], "elements": "O O O O O O O O O O Si O O Si O Si O Si Si Si O O Si O Si Si O O O O O O O O O Si Si Si Si O O O O Si Si Si Si O O O O O O Si O Si Si Si O Si Si O O O Si O O O O O O O Hf O O Hf O O O Hf Hf O Hf O Hf Hf Hf Hf O Hf O O Hf O O O Hf Hf Hf O O O O O O O O O O O O Hf Hf O Hf Hf O O O Hf O O Hf O O O O O Hf O O O O O O Hf O O Hf O O O O Hf O Li Li Ce Ce Ce O O O Li O O O O O Ce O Li", "tags": "000000101001100110010111001110000001011111110011010100101011101010111111111211222211112211212122112222211112221211221211111121212122122122112222111111111111111111", "positions_angstrom": [[5.554, 1.892, 6.037], [6.562, 4.452, 5.529], [10.26, 9.547, 7.474], [0.335, 1.472, 8.593], [4.855, 10.169, 7.402], [3.696, 0.195, 5.061], [10.094, 4.269, 12.155], [0.95, 10.071, 5.148], [0.763, 9.44, 18.901], [6.982, 8.707, 7.502], [5.445, 3.518, 6.331], [4.237, 6.982, 15.326], [5.977, 9.441, 9.757], [2.313, 3.588, 5.965], [0.058, 5.784, 7.74], [3.495, 7.35, 9.472], [6.211, 6.373, 16.998], [0.138, 5.9, 6.126], [1.889, 1.726, 8.197], [4.73, 6.708, 13.823], [4.656, 7.613, 8.307], [1.951, 7.184, 8.952], [1.945, 7.958, 13.128], [6.738, 5.381, 10.106], [2.177, 0.62, 5.521], [10.296, 10.442, 8.803], [9.477, 2.397, 13.852], [0.403, 1.483, 11.803], [7.965, 3.353, 8.96], [8.821, 9.131, 5.444], [3.919, 3.954, 5.873], [5.776, 3.847, 7.921], [0.394, 7.495, 5.776], [2.238, 0.575, 7.129], [6.264, 9.827, 5.261], [5.293, 8.722, 11.052], [7.304, 8.705, 5.889], [4.502, 2.012, 10.047], [0.843, 5.969, 9.142], [8.778, 6.62, 12.577], [8.674, 0.613, 9.198], [2.034, 3.666, 15.491], [3.716, 8.592, 10.494], [2.967, 4.572, 10.618], [7.601, 5.665, 5.971], [6.919, 4.729, 8.725], [7.821, 1.949, 9.765], [5.372, 9.658, 12.371], [7.612, 5.646, 7.594], [3.729, 5.999, 10.355], [9.173, 5.46, 5.525], [8.447, 2.258, 11.298], [2.057, 3.175, 7.512], [10.387, 9.056, 5.932], [0.302, 9.807, 10.206], [5.102, 0.3, 5.917], [7.945, 6.74, 14.043], [5.566, 8.991, 8.267], [1.671, 4.651, 9.628], [0.407, 10.324, 11.774], [9.723, 2.616, 12.238], [7.103, 7.134, 5.434], [4.721, 5.186, 13.334], [1.957, 2.213, 5.099], [10.17, 5.904, 11.971], [1.336, 4.87, 5.615], [5.933, 7.353, 11.42], [8.235, 5.316, 14.725], [4.24, 3.593, 10.36], [10.276, 6.275, 10.373], [3.295, 1.647, 9.009], [6.119, 1.728, 9.899], [3.764, 0.216, 12.863], [1.705, 8.426, 14.652], [4.846, 1.798, 13.486], [0.918, 6.849, 21.295], [4.17, 6.798, 19.088], [-0.095, 4.426, 16.458], [7.918, 5.484, 22.77], [9.668, 4.184, 22.399], [4.42, 1.6, 21.298], [4.42, 5.481, 22.767], [1.137, 2.783, 17.072], [4.387, 10.146, 14.98], [2.547, 0.146, 18.743], [6.3, 0.169, 18.647], [6.166, 9.433, 22.397], [6.171, 4.188, 22.398], [0.914, 6.747, 12.699], [7.742, 7.697, 17.324], [6.167, 7.96, 21.005], [6.352, 7.159, 13.888], [0.917, 1.598, 21.299], [0.935, 6.676, 19.18], [0.917, 8.289, 22.82], [7.916, 0.231, 22.774], [5.747, 1.336, 15.237], [9.716, 0.391, 18.518], [9.666, 9.435, 22.398], [2.669, 2.71, 21.013], [9.668, 2.71, 21.011], [7.915, 8.29, 22.817], [4.422, 3.041, 22.824], [0.394, 9.743, 16.359], [5.916, 8.878, 17.726], [4.073, 4.054, 18.242], [7.987, 1.248, 19.193], [4.415, 0.231, 22.77], [9.668, 7.96, 21.008], [2.668, 7.962, 21.008], [4.403, 0.808, 19.18], [7.918, 6.848, 21.292], [2.71, 5.352, 18.775], [8.362, 9.654, 17.644], [4.417, 6.849, 21.293], [2.669, 4.184, 22.4], [0.961, 1.477, 19.068], [0.919, 5.48, 22.768], [8.388, 7.973, 15.048], [8.863, 3.581, 15.452], [7.273, 0.066, 14.745], [1.153, 4.04, 18.62], [0.978, 7.972, 17.553], [4.62, 3.106, 15.682], [7.919, 3.041, 22.824], [9.755, 7.065, 17.122], [9.665, 5.432, 20.812], [3.808, 1.183, 11.254], [7.918, 1.598, 21.299], [2.432, 1.164, 16.962], [0.918, 3.038, 22.827], [2.661, 0.183, 20.813], [5.977, 1.433, 17.243], [2.668, 5.433, 20.813], [9.664, 0.182, 20.814], [4.485, 7.493, 17.229], [4.418, 8.289, 22.821], [6.165, 0.183, 20.813], [2.435, 10.167, 15.564], [2.963, 9.08, 17.412], [0.915, 0.23, 22.772], [6.17, 5.433, 20.81], [6.171, 2.711, 21.01], [2.667, 9.436, 22.398], [9.877, 1.746, 16.8], [1.398, 5.422, 15.76], [7.551, 6.814, 10.814], [5.891, 3.95, 17.177], [9.633, 5.23, 18.512], [9.28, 10.189, 14.932], [8.072, 4.088, 17.493], [2.221, 0.932, 14.084], [8.061, 6.822, 19.07], [6.299, 9.134, 13.914], [2.42, 4.266, 12.095], [7.085, 2.827, 15.38], [3.523, 7.543, 12.984], [1.787, 9.425, 12.259], [9.794, 9.851, 12.843], [3.397, 3.463, 13.868], [2.382, 6.488, 17.092], [5.42, 5.575, 11.286]]}, "run_times": ["melt and quench of 2 cells with the learned potential PET-MAD, 64 runs (162 atoms): 2,129 to 5,358 s each on 4 vCPUs (AMD EPYC, Intel Xeon).", "r²SCAN relaxation, 128 runs (162 atoms): 332 to 5,263 s each on 16 vCPUs (AMD EPYC, Intel Xeon).", "HSE06 single point, 4 runs (162 atoms): 456 to 1,578 s each on 16 vCPUs (AMD EPYC, Intel Xeon)."]}